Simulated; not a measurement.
{"formula": "PbAlTeO6", "space_group": "P-31c", "property": "Bader charges", "method": {"name": "r²SCAN, with Bader's analysis of the density", "program": "our DFT code", "known_error": "In our tests on over 100 crystals, our DFT code's and VASP's mean charges of an element differed by 0.01 e in the median, and by about 0.3 e at most, in perchlorates, where our DFT code's match a calculation with all the electrons."}, "notes": ["A Bader charge is not an oxidation state: in a salt it's usually smaller, and in an alloy it also counts how the atoms share the space.", "Our own script averages the atoms' charges, and gives any maximum of the density on a bond between two like atoms of a non-metal or metalloid to those atoms.", "Electrons between the atoms, as in an electride, count as an atom's unless the density has a maximum there.", "The values leave out spin–orbit coupling."], "caution": "The crystal's structure or ground state is in some doubt; see the notes after the results.", "structure": {"cell": {"a": 5.094, "c": 9.899}, "sites": [["Pb", "2b", 0, 0, 0], ["Al", "2c", "1/3", "2/3", 0.25], ["Te", "2d", "2/3", "1/3", 0.25], ["O", "12i", 0.0029, 0.3745, 0.1444]], "relaxed_in": "r²SCAN", "starting_structure": "a calculated one from the Alexandria database"}, "values": {"mean_charges_e": {"Pb": 1.82, "Al": 2.59, "Te": 3.43, "O": -1.31}, "mean_basin_volumes_Å3": {"Pb": 17.7, "Al": 3.2, "Te": 8.5, "O": 13.6}}, "ground_state": {"method": "r²SCAN", "program": "our DFT code", "energy_above_hull_meV_per_atom": 43, "magnetic_order": "none"}, "notes_on_the_results": {"notes": ["The remaining notes are on the crystal's structure and ground state.", "By the formula's charges, its Te has a partly filled s shell, so in the real crystal those ions may split into two valences and open a gap. In our tests BaBiO₃, SrBiO₃ and BiO₂ were metals with one Bi site, but had gaps in lower forms with two."]}, "run_times": {"this_property": ["Our DFT code, r²SCAN single point with Bader charges (18 atoms, 500 k-points): 18 s on 16 vCPUs (Intel Xeon)."]}}